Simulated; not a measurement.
{"material": "Sr₀.₅Pb₀.₅TiO₃/AgTa₀.₇₅Sb₀.₂₅O₃ on DyScO₃(001)", "family": "junctions of perovskite oxides", "design": {"substrate": "DyScO3", "face": "001", "first": "Sr0.5Pb0.5TiO3", "second": "AgTa0.75Sb0.25O3"}, "junction": "Sr₀.₅Pb₀.₅TiO₃/AgTa₀.₇₅Sb₀.₂₅O₃ on DyScO₃(001)", "structure": "perovskite", "substrate": "DyScO₃", "face": "(001)", "method": {"program": "dft", "version": "0.2.0 for most permittivities and relaxations of superlattices", "settings": "PAW at 520 eV. Each layer is relaxed in r²SCAN as a strained bulk crystal. Its band edges are those of a dielectric-dependent hybrid, which is PBE0 with its share of exact exchange set once to the inverse of the layer's electronic permittivity in r²SCAN. r²SCAN adds the shifts from a finer k-mesh and from spin–orbit coupling. The potentials at the atoms of an r²SCAN superlattice line up the two layers, whose middles are held while the interfaces relax, and the barriers are the mean of its two interfaces'."}, "check_against_measurements": {"summary": "The barrier for holes was compared with five measured junctions (Schafranek et al., 2011; Treske et al., 2015; Baniecki et al., 2017; Kim et al., 2019; Hoffmann et al., 2026), which are too few for a verdict. Two of the five are photoemission values that their authors think 0.3 and 0.4 eV too small, and two more junctions were left out since laboratories disagree. Its mean error was 0.58 eV in a value, more than the measured values' mean size of 0.34 eV, and 0.43 eV in a change between two junctions, which beats predicting no change (0.73 eV) only through one of the five. Two barriers calculated as 1.1 eV were measured as 0.16 and 0.30 eV, and one calculated as −0.54 eV as 0.15 eV. HSE06, which hadn't been chosen beforehand, did better on the same five, with 0.37 eV in a value and 0.16 eV in a change. The barrier for electrons did worse than predicting no change, with a mean error of 1.2 eV on six junctions, whose values were derived from valence offsets and gaps, or from tunnelling fits that their authors call underestimates (Kim et al., 2017 and 2019; Cho et al., 2021). Alloys and the gaps are unchecked.", "properties": {"barrier for holes": {"bar": "missed, with too few cases, an error in a change of 0.43 eV, against a bar of 0.35 and 0.73 for predicting no change, and an error in a value of 0.58 eV, against a bar of 0.17", "least_change_taken_as_resolved": "0.75 eV"}}, "failed": {"barrier for electrons": "an error in a change of 0.83 eV, against a bar of 0.13 and 0.27 for predicting no change"}}, "warnings": "An alloy is one small ordered cell, the interfaces are undoped, and the atoms don't vibrate. Whether a layer could be grown, or would relax its strain, separate or take another structure, is untested. Each bulk layer keeps a centre of inversion, so a ferroelectric is calculated unpolarised. The superlattice's free planes can polarise. In five junctions with a titanate, barring their moves in the plane changed the r²SCAN line-up by up to 0.05 eV. Relaxed in the DFT code's r²SCAN, eleven alloys' lattice constants lay from 0.1% below to 0.8% above the interpolated ones, so an alloy's strains can be out by that much. Two B cations in equal amounts are in rock-salt order, whose gap may be far from a random alloy's. The layers share an AO plane at one interface and a BO₂ plane at the other, and the barriers are the mean of the two. Those planes leave no charge even where the cations' valences differ, so any electron gas is left out.", "definitions": "The barrier for electrons is the second layer's conduction edge less the first's, and that for holes is the first's valence edge less the second's. Of the four methods, the last is the result, and the only one that the check against measurements speaks of. The substrate only sets the lattice in the plane. Strain is positive under tension, against a lattice that in an alloy is interpolated linearly between calculated ones.", "barriers_from_the_first_layer_into_the_second_eV": {"r²SCAN": {"electrons": 0.237, "holes": 0.274}, "HSE06": {"electrons": 0.093, "holes": 0.719}, "dielectric-dependent hybrid": {"electrons": 0.239, "holes": 0.718}, "that hybrid with spin–orbit coupling": {"electrons": 0.222, "holes": 0.637}}, "calculated_alignment": "straddling (type I)", "layers": [{"material": "Sr₀.₅Pb₀.₅TiO₃", "is_an_ordered_model_of_an_alloy": true, "strains_along_the_cell_vectors_in_the_plane_percent": [0.41, 0.41], "principal_strains_in_the_plane_percent": [0.41, 0.41], "strain_along_the_growth_percent": -0.3, "mean_bonds_A": {"Ti–O": 1.966}, "mean_B_O_B_angles_degrees": {"in the plane": 174.8, "across the plane": 172.9}, "electronic_permittivity_r2scan": 6.54, "share_of_exact_exchange": 0.153, "orbitals_of_the_edges_r2scan": {"valence": {"O 2p": 0.74, "Pb 6s": 0.259}, "conduction": {"Ti 3d": 0.995}}, "gap_eV": {"r²SCAN": 1.829, "HSE06": 2.642, "dielectric-dependent hybrid": 2.612, "that hybrid with spin–orbit coupling": 2.579}, "structure_before_relaxing_A": {"symbols": ["O", "O", "O", "O", "O", "O", "O", "O", "O", "O", "O", "O", "Ti", "Ti", "Ti", "Ti", "Sr", "Pb", "Sr", "Pb"], "cell": [[5.567, 0.0, 0.0], [0.0, 5.567, 0.0], [0.0, 0.0, 7.820549]], "positions": [[1.252575, 1.530925, -0.195524], [4.036075, 1.252575, 0.195524], [1.530925, 4.314425, -0.195524], [4.314425, 4.036075, 0.195524], [0.278336, 0.0, 1.955137], [2.505164, 2.7835, 1.955137], [1.252575, 1.530925, 4.105798], [4.036075, 1.252575, 3.714751], [1.530925, 4.314425, 4.105798], [4.314425, 4.036075, 3.714751], [-0.278336, 0.0, 5.865412], [3.061836, 2.7835, 5.865412], [0.0, 0.0, 0.0], [2.7835, 2.7835, 0.0], [0.0, 0.0, 3.910275], [2.7835, 2.7835, 3.910275], [2.7835, 0.0, 1.955137], [0.0, 2.7835, 1.955137], [2.7835, 0.0, 5.865412], [0.0, 2.7835, 5.865412]]}, "structure_after_relaxing_A": {"symbols": ["O", "O", "O", "O", "O", "O", "O", "O", "O", "O", "O", "O", "Ti", "Ti", "Ti", "Ti", "Sr", "Pb", "Sr", "Pb"], "cell": [[5.567, 0.0, 0.0], [0.0, 5.567, 0.0], [0.0, 0.0, 7.816382]], "positions": [[1.406156, 1.377436, 7.727107], [4.158935, 1.375619, 0.084476], [1.408065, 4.191381, 7.731906], [4.160844, 4.189564, 0.089275], [0.123126, 0.002828, 1.954096], [2.663673, 2.77979, 1.954096], [1.406156, 1.377436, 3.997466], [4.158935, 1.375619, 3.823715], [1.408065, 4.191381, 3.992667], [4.160844, 4.189564, 3.818916], [5.443874, -0.002828, 5.862287], [2.903327, 2.78721, 5.862287], [0.0, -0.0, -0.0], [2.7835, 2.7835, -0.0], [0.0, -0.0, 3.908191], [2.7835, 2.7835, 3.908191], [2.780218, -0.000149, 1.954096], [-0.010976, 2.782466, 1.954096], [2.786782, 0.000149, 5.862287], [0.010976, 2.784534, 5.862287]]}}, {"material": "AgTa₀.₇₅Sb₀.₂₅O₃", "is_an_ordered_model_of_an_alloy": true, "strains_along_the_cell_vectors_in_the_plane_percent": [0.38, 0.38], "principal_strains_in_the_plane_percent": [0.38, 0.38], "strain_along_the_growth_percent": -0.39, "mean_bonds_A": {"Ta–O": 1.991, "Sb–O": 1.989}, "mean_B_O_B_angles_degrees": {"in the plane": 161.8, "across the plane": 159.7}, "electronic_permittivity_r2scan": 5.53, "share_of_exact_exchange": 0.181, "orbitals_of_the_edges_r2scan": {"valence": {"O 2p": 0.419, "Ag 4d": 0.575}, "conduction": {"O 2s": 0.013, "Ta 5d": 0.922, "Ag 5s": 0.034, "Ag 4d": 0.023}}, "gap_eV": {"r²SCAN": 2.34, "HSE06": 3.454, "dielectric-dependent hybrid": 3.569, "that hybrid with spin–orbit coupling": 3.439}, "structure_before_relaxing_A": {"symbols": ["O", "O", "O", "O", "O", "O", "O", "O", "O", "O", "O", "O", "Ta", "Ta", "Ta", "Sb", "Ag", "Ag", "Ag", "Ag"], "cell": [[5.567, 0.0, 0.0], [0.0, 5.567, 0.0], [0.0, 0.0, 7.825235]], "positions": [[1.252575, 1.530925, -0.195637], [4.036075, 1.252575, 0.195637], [1.530925, 4.314425, -0.195637], [4.314425, 4.036075, 0.195637], [0.278342, 0.0, 1.956309], [2.505158, 2.7835, 1.956309], [1.252575, 1.530925, 4.108254], [4.036075, 1.252575, 3.716981], [1.530925, 4.314425, 4.108254], [4.314425, 4.036075, 3.716981], [-0.278342, 0.0, 5.868926], [3.061842, 2.7835, 5.868926], [0.0, 0.0, 0.0], [2.7835, 2.7835, 0.0], [0.0, 0.0, 3.912618], [2.7835, 2.7835, 3.912618], [2.7835, 0.0, 1.956309], [0.0, 2.7835, 1.956309], [2.7835, 0.0, 5.868926], [0.0, 2.7835, 5.868926]]}, "structure_after_relaxing_A": {"symbols": ["O", "O", "O", "O", "O", "O", "O", "O", "O", "O", "O", "O", "Ta", "Ta", "Ta", "Sb", "Ag", "Ag", "Ag", "Ag"], "cell": [[5.567, 0.0, 0.0], [0.0, 5.567, 0.0], [-0.003666, -0.101936, 7.812787]], "positions": [[1.520006, 1.160109, 7.579656], [4.305672, 1.522834, 0.23453], [1.257662, 3.942229, 7.578257], [4.043328, 4.304955, 0.233132], [0.333373, -0.027389, 1.955194], [2.417546, 2.759564, 1.959011], [1.245253, 1.48827, 4.163603], [4.022837, 1.196564, 3.646586], [1.540497, 4.2685, 4.166202], [4.318081, 3.976794, 3.649185], [5.229961, -0.074547, 5.857594], [3.145788, 2.7055, 5.853777], [0.0, 0.0, -0.0], [2.7835, 2.7835, 0.0], [-0.001833, -0.050968, 3.906394], [2.781667, 2.732532, 3.906394], [2.77553, -0.029087, 1.942438], [-0.00947, 2.747746, 1.951319], [2.787804, -0.07285, 5.870349], [0.005804, 2.717317, 5.861468]]}}], "superlattice": {"thicknesses_A": {"AgTa₀.₇₅Sb₀.₂₅O₃": 21.5, "Sr₀.₅Pb₀.₅TiO₃": 25.4}, "atoms_held": [1, 3, 6, 8, 11, 14, 17, 20, 23, 26, 29, 31, 34, 36, 39, 42, 45, 48, 51, 53, 56, 59, 63, 66, 70, 73, 76, 79, 82, 85, 89, 92, 95, 98, 102, 105, 108, 111, 115, 118], "structure_before_relaxing_A": {"symbols": ["O", "O", "O", "O", "O", "O", "O", "O", "O", "O", "O", "O", "O", "O", "O", "O", "O", "O", "O", "O", "O", "O", "O", "O", "O", "O", "O", "O", "O", "O", "O", "O", "O", "Ta", "Ta", "Ta", "Ta", "Ta", "Ta", "Ta", "Ta", "Sb", "Sb", "Sb", "Ag", "Ag", "Ag", "Ag", "Ag", "Ag", "Ag", "Ag", "Ag", "Ag", "Ag", "O", "O", "O", "O", "O", "O", "O", "O", "O", "O", "O", "O", "O", "O", "O", "O", "O", "O", "O", "O", "O", "O", "O", "O", "O", "O", "O", "O", "O", "O", "O", "O", "O", "O", "O", "O", "O", "O", "O", "Ti", "Ti", "Ti", "Ti", "Ti", "Ti", "Ti", "Ti", "Ti", "Ti", "Ti", "Ti", "Ti", "Sr", "Sr", "Sr", "Pb", "Pb", "Pb", "Sr", "Sr", "Sr", "Sr", "Pb", "Pb", "Pb"], "cell": [[5.567, 0.0, 0.0], [0.0, 5.567, 0.0], [-0.010082, -0.280324, 46.888406]], "positions": [[1.51359, 0.981721, 46.655274], [1.520006, 1.160109, 7.579656], [1.51634, 1.058173, 15.392443], [4.302006, 1.420898, 8.047317], [4.29834, 1.318962, 15.860104], [1.251246, 3.763841, 46.653875], [1.257662, 3.942229, 7.578257], [1.253996, 3.840293, 15.391044], [4.039662, 4.203019, 8.045919], [4.035996, 4.101083, 15.858706], [0.333373, 5.539611, 1.955194], [0.329707, 5.437675, 9.767981], [0.326041, 5.335739, 17.580768], [2.417546, 2.759564, 1.959011], [2.41388, 2.657628, 9.771798], [2.410214, 2.555692, 17.584585], [1.245253, 1.48827, 4.163603], [1.241587, 1.386334, 11.97639], [1.237921, 1.284398, 19.789177], [4.022837, 1.196564, 3.646586], [4.019171, 1.094628, 11.459373], [4.015505, 0.992692, 19.27216], [1.540497, 4.2685, 4.166202], [1.536831, 4.166564, 11.978989], [1.533165, 4.064628, 19.791776], [4.318081, 3.976794, 3.649185], [4.314415, 3.874858, 11.461972], [4.310749, 3.772922, 19.274759], [5.229961, 5.492453, 5.857594], [5.226295, 5.390517, 13.670381], [3.145788, 2.7055, 5.853777], [3.142122, 2.603564, 13.666564], [3.138456, 2.501628, 21.479351], [0.0, 0.0, -0.0], [5.563334, 5.465064, 7.812787], [5.559668, 5.363128, 15.625574], [2.779834, 2.681564, 7.812787], [2.776168, 2.579628, 15.625574], [5.565167, 5.516032, 3.906394], [5.561501, 5.414096, 11.719181], [5.557835, 5.31216, 19.531968], [2.781667, 2.732532, 3.906394], [2.778001, 2.630596, 11.719181], [2.774335, 2.52866, 19.531968], [2.77553, 5.537913, 1.942438], [2.771864, 5.435977, 9.755225], [2.768198, 5.334041, 17.568012], [5.55753, 2.747746, 1.951319], [5.553864, 2.64581, 9.764106], [5.550198, 2.543874, 17.576893], [2.787804, 5.49415, 5.870349], [2.784138, 5.392214, 13.683136], [0.005804, 2.717317, 5.861468], [0.002138, 2.615381, 13.674255], [-0.001528, 2.513445, 21.487042], [1.396074, 1.097112, 23.349985], [1.396074, 1.097112, 31.166367], [1.396074, 1.097112, 38.982749], [4.148853, 1.095295, 23.523736], [4.148853, 1.095295, 31.340118], [4.148853, 1.095295, 39.1565], [4.158935, 1.375619, 0.084476], [1.397984, 3.911057, 23.354784], [1.397983, 3.911057, 31.171166], [1.397983, 3.911057, 38.987548], [4.150762, 3.90924, 23.528535], [4.150762, 3.90924, 31.344917], [4.150762, 3.90924, 39.161299], [4.160844, 4.189564, 0.089275], [0.113045, 5.289504, 25.393356], [0.113045, 5.289504, 33.209738], [0.113045, 5.289504, 41.02612], [2.653592, 2.499466, 25.393356], [2.653592, 2.499466, 33.209738], [2.653592, 2.499466, 41.02612], [1.396074, 1.097112, 27.436726], [1.396074, 1.097112, 35.253108], [1.396074, 1.097112, 43.06949], [4.148853, 1.095295, 27.262975], [4.148853, 1.095295, 35.079357], [4.148853, 1.095295, 42.895739], [1.397983, 3.911057, 27.431927], [1.397983, 3.911057, 35.248309], [1.397984, 3.911057, 43.064691], [4.150762, 3.90924, 27.258176], [4.150762, 3.90924, 35.074558], [4.150762, 3.90924, 42.89094], [5.433792, 5.283848, 21.485165], [5.433792, 5.283848, 29.301547], [5.433792, 5.283848, 37.117929], [5.433792, 5.283848, 44.934311], [2.893246, 2.506886, 29.301547], [2.893246, 2.506886, 37.117929], [2.893246, 2.506886, 44.934311], [5.556918, 5.286676, 23.43926], [5.556919, 5.286676, 31.255642], [5.556919, 5.286676, 39.072024], [2.773418, 2.503176, 23.43926], [2.773418, 2.503176, 31.255642], [2.773418, 2.503176, 39.072024], [2.7835, 2.7835, -0.0], [5.556918, 5.286676, 27.347451], [5.556919, 5.286676, 35.163833], [5.556918, 5.286676, 42.980215], [2.773418, 2.503176, 27.347451], [2.773418, 2.503176, 35.163833], [2.773418, 2.503176, 42.980215], [2.770136, 5.286527, 25.393356], [2.770136, 5.286527, 33.209738], [2.770136, 5.286527, 41.02612], [5.545943, 2.502142, 25.393356], [5.545943, 2.502142, 33.209738], [5.545942, 2.502142, 41.02612], [2.7767, 5.286825, 21.485165], [2.7767, 5.286825, 29.301547], [2.7767, 5.286825, 37.117929], [2.7767, 5.286825, 44.934311], [0.000895, 2.50421, 29.301547], [0.000895, 2.50421, 37.117929], [0.000895, 2.50421, 44.934311]]}, "structure_after_relaxing_A": {"symbols": ["O", "O", "O", "O", "O", "O", "O", "O", "O", "O", "O", "O", "O", "O", "O", "O", "O", "O", "O", "O", "O", "O", "O", "O", "O", "O", "O", "O", "O", "O", "O", "O", "O", "Ta", "Ta", "Ta", "Ta", "Ta", "Ta", "Ta", "Ta", "Sb", "Sb", "Sb", "Ag", "Ag", "Ag", "Ag", "Ag", "Ag", "Ag", "Ag", "Ag", "Ag", "Ag", "O", "O", "O", "O", "O", "O", "O", "O", "O", "O", "O", "O", "O", "O", "O", "O", "O", "O", "O", "O", "O", "O", "O", "O", "O", "O", "O", "O", "O", "O", "O", "O", "O", "O", "O", "O", "O", "O", "O", "Ti", "Ti", "Ti", "Ti", "Ti", "Ti", "Ti", "Ti", "Ti", "Ti", "Ti", "Ti", "Ti", "Sr", "Sr", "Sr", "Pb", "Pb", "Pb", "Sr", "Sr", "Sr", "Sr", "Pb", "Pb", "Pb"], "cell": [[5.567, 0.0, 0.0], [0.0, 5.567, 0.0], [-0.010082, -0.280324, 46.888406]], "positions": [[1.388155, 1.100602, 46.663994], [1.520006, 1.160109, 7.579656], [1.526262, 1.045487, 15.377546], [4.302006, 1.420898, 8.047317], [4.313894, 1.327334, 15.840609], [1.371769, 3.884823, 46.663503], [1.257662, 3.942229, 7.578257], [1.246004, 3.822794, 15.419808], [4.039662, 4.203019, 8.045919], [4.025096, 4.10469, 15.86266], [0.312089, 5.56335, 1.976204], [0.329707, 5.437675, 9.767981], [0.306479, 5.377089, 17.575056], [2.43774, 2.783913, 1.957377], [2.41388, 2.657628, 9.771798], [2.438349, 2.480431, 17.586322], [1.22907, 1.500792, 4.162821], [1.241587, 1.386334, 11.97639], [1.231612, 1.267032, 19.831447], [4.004673, 1.177514, 3.652312], [4.019171, 1.094628, 11.459373], [3.953156, 0.894184, 19.387064], [1.550167, 4.286092, 4.161002], [1.536831, 4.166564, 11.978989], [1.589566, 4.086303, 19.70947], [4.342758, 3.95852, 3.652995], [4.314415, 3.874858, 11.461972], [4.33909, 3.726244, 19.283225], [5.218911, 5.493752, 5.867007], [5.226295, 5.390517, 13.670381], [3.137655, 2.70807, 5.851601], [3.142122, 2.603564, 13.666564], [3.072689, 2.517747, 21.463641], [0.055776, -0.000931, 0.050845], [5.563334, 5.465064, 7.812787], [5.567804, 5.355979, 15.626539], [2.779834, 2.681564, 7.812787], [2.788484, 2.565932, 15.621303], [5.558944, 5.516074, 3.933429], [5.561501, 5.414096, 11.719181], [5.570592, 5.285812, 19.544362], [2.780634, 2.732578, 3.895601], [2.778001, 2.630596, 11.719181], [2.776456, 2.506157, 19.530174], [2.808851, 5.511335, 1.891287], [2.771864, 5.435977, 9.755225], [2.770463, 5.317147, 17.552024], [5.564135, 2.733928, 1.890798], [5.553864, 2.64581, 9.764106], [5.563145, 2.527308, 17.583383], [2.776544, 5.499164, 5.865881], [2.784138, 5.392214, 13.683136], [0.000191, 2.723651, 5.857215], [0.002138, 2.615381, 13.674255], [-0.006837, 2.55551, 21.662208], [1.415229, 1.023045, 23.341362], [1.396074, 1.097112, 31.166367], [1.415028, 1.019094, 38.982089], [4.149207, 1.063015, 23.560564], [4.148853, 1.095295, 31.340118], [4.160426, 1.1039, 39.150449], [4.1558, 1.395834, 0.108729], [1.372017, 3.84335, 23.33545], [1.397983, 3.911057, 31.171166], [1.311991, 3.825235, 38.985702], [4.084992, 3.926998, 23.615296], [4.150762, 3.90924, 31.344917], [4.071636, 3.935035, 39.154881], [4.131965, 4.195085, 0.114414], [0.140394, 5.207533, 25.396735], [0.113045, 5.289504, 33.209738], [0.105612, 5.225726, 41.026407], [2.628176, 2.462801, 25.387955], [2.653592, 2.499466, 33.209738], [2.592968, 2.482966, 41.023634], [1.402869, 1.049917, 27.454137], [1.396074, 1.097112, 35.253108], [1.382937, 1.047729, 43.084951], [4.138648, 1.045427, 27.276434], [4.148853, 1.095295, 35.079357], [4.127738, 1.084691, 42.880328], [1.397871, 3.868288, 27.443618], [1.397983, 3.911057, 35.248309], [1.325777, 3.862452, 43.080553], [4.148865, 3.862853, 27.239071], [4.150762, 3.90924, 35.074558], [4.083873, 3.923905, 42.874334], [5.351534, 5.208601, 21.472731], [5.426906, 5.210694, 29.30094], [5.433792, 5.283848, 37.117929], [5.364475, 5.261597, 44.929445], [2.899881, 2.503156, 29.304136], [2.893246, 2.506886, 37.117929], [2.88559, 2.501873, 44.935295], [5.543334, 5.42558, 23.454895], [5.556919, 5.286676, 31.255642], [5.598162, 5.354093, 39.055829], [2.764355, 2.615071, 23.460675], [2.773418, 2.503176, 31.255642], [2.835841, 2.554481, 39.082783], [2.841446, 2.777582, 0.07555], [5.556105, 5.417618, 27.352784], [5.556919, 5.286676, 35.163833], [5.614333, 5.335804, 42.965088], [2.767305, 2.593933, 27.35022], [2.773418, 2.503176, 35.163833], [2.887015, 2.529573, 43.009261], [2.759131, 5.377761, 25.415473], [2.770136, 5.286527, 33.209738], [2.816872, 5.342537, 41.019535], [5.539053, 2.712668, 25.358388], [5.545943, 2.502142, 33.209738], [5.689907, 2.635851, 41.012622], [2.783287, 5.343117, 21.622643], [2.777114, 5.334242, 29.312585], [2.7767, 5.286825, 37.117929], [2.820085, 5.290296, 44.914771], [-0.009751, 2.629654, 29.300948], [0.000895, 2.50421, 37.117929], [0.139806, 2.537561, 44.891271]]}}, "run_times": ["r²SCAN relaxation of a strained layer in the DFT code, 4 runs (20 atoms): 50 to 114 s each on 16 vCPUs (Intel Xeon).", "r²SCAN bands and permittivity of a strained layer in the DFT code, 2 runs (20 atoms): 192 to 248 s each on 16 vCPUs (Intel Xeon).", "r²SCAN, HSE06, dielectric-dependent hybrid and spin–orbit levels of a strained layer in the DFT code, 2 runs (20 atoms): 159 to 198 s each on 16 vCPUs (Intel Xeon).", "r²SCAN relaxation of the superlattice (120 atoms): 447 s on 16 vCPUs (Intel Xeon)."]}